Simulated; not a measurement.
{"formula": "CrMnGaC", "space_group": "P6_3mc", "property": "relaxed structure and formation energy", "method": {"name": "r²SCAN", "program": "dft", "known_error": "On magnetic metals in our tests, it missed measured formation enthalpies by 0.08 eV per atom and volumes by 2% on average. Its competing phases and elements may have used any of our builds. Put on one zero, their energies agreed within 0.13 meV per atom in nine of ten, but about one magnetic run in fifty ended in another state."}, "notes": ["A learned potential took the relaxation's first steps, and DFT finished it. No distortion of lower symmetry was looked for, except any that an order of spins or orbitals brings, so the crystal may be unstable against one.", "The hull is built from a list of measured and predicted phases of these elements, in the same method. Most of those were relaxed by a learned potential and then loosely by DFT, which in a few left the potential's cell as it was.", "In our tests the cohesive energies of 22 transition metals missed by 0.4 eV per atom on average, and a compound carries its elements' errors in proportion.", "Our list of phases has no other structure of this formula, so none was compared.", "r²SCAN puts the magnetic metals Cr, Fe and Co too low in energy beside many of their compounds, so one that has been made can seem unstable, most of all where that element is among its competing phases. In our tests, the formation energies of CoSb, Co₂P, Zr₂Co, HfCo₂, FeGe, FeSi and Cr₃Si lay about 0.1 to 0.2 eV per atom above measured ones, but those of Pt's alloys with Cr or Fe (CrPt₃, FePt, FePt₃ and Fe₃Pt) lay about as far below.", "r²SCAN can give a metal moments that are too large, or that the real one lacks, and can choose the wrong order."], "caution": "Some of these results are doubtful; see the notes after them.", "values": {"formation_energy_eV_per_atom": -0.124, "energy_above_hull_meV_per_atom": 14, "cohesive_energy_eV_per_atom": 4.42, "band_gap_eV": 0.0, "states_at_fermi_level_per_eV_per_atom": 0.26, "unenhanced_sommerfeld_coefficient_mJ_per_K2_per_mol_of_atoms": 0.61, "density_g_per_cm3": 6.78, "volume_Å3_per_atom": 11.55, "magnetic_order": "antiferromagnetic", "kind_of_order_is_decided_in_this_method": true, "net_moment_μB_per_formula_unit": 0.0, "dimensions_of_bonding": 3, "is_polar": true, "nearest_neighbours_Å": {"Cr–C": 1.95, "Mn–C": 2.03, "Cr–Ga": 2.64}, "neighbours": {"Cr": "3 C at 1.95 Å, 3 Ga at 2.64 Å, 3 Mn at 2.68 Å and 6 Cr at 2.94 Å", "Mn": "3 C at 2.03 Å, 3 Ga at 2.67 Å, 3 Cr at 2.68 Å and 6 Mn at 2.94 Å", "Ga": "3 Cr at 2.64 Å, 3 Mn at 2.67 Å and 6 Ga at 2.94 Å [anticuboctahedron]", "C": "3 Cr at 1.95 Å and 3 Mn at 2.03 Å [CCr₃Mn₃ octahedron, angles 85 to 98°]"}, "lowest_mixture_of_other_formulas": [{"formula": "Cr2GaC", "space_group": "P6_3/mmc", "share_of_atoms": 0.5, "formation_energy_eV_per_atom": -0.105, "structure_is_from": "the Materials Project"}, {"formula": "Mn2GaC", "space_group": "P6_3/mmc", "share_of_atoms": 0.5, "formation_energy_eV_per_atom": -0.173, "structure_is_by_analogy": true}], "energy_above_that_mixture_meV_per_atom": 14}, "structure": {"cell": {"a": 2.943, "c": 12.312}, "sites": [["Cr", "2b", "1/3", "2/3", 0], ["Mn", "2b", "1/3", "2/3", 0.3312], ["Ga", "2b", "1/3", "2/3", 0.6639], ["C", "2a", 0, 0, 0.4215]], "relaxed_in": "r²SCAN", "before_relaxation": {"source": "a calculated one from the Open Quantum Materials Database", "space_group": "P6_3mc", "cell": {"a": 2.894, "c": 12.348}, "sites": [["Cr", "2b", "1/3", "2/3", 0], ["Mn", "2b", "1/3", "2/3", 0.3325], ["Ga", "2b", "1/3", "2/3", 0.6654], ["C", "2a", 0, 0, 0.4146]]}}, "notes_on_the_results": {"notes": ["The states at the Fermi level are averaged over about 0.1 eV. Its bands overlap so little that this average may be what gives it most of them, so they and the Sommerfeld coefficient are only rough.", "Through its 3 C, Cr shares edges with 3 Mn, and corners with 6 Cr (Cr–C–Cr 98°) and 3 Mn. Through its 3 C, Mn shares edges with 3 Cr, and corners with 3 Cr and 6 Mn (Mn–C–Mn 93°). That count leaves out Ga.", "The formation energy is relative to antiferromagnetic bcc Cr, antiferromagnetic δ-Mn (lower in r²SCAN than its usual form), α-Ga and graphite.", "It has no gap, as the valence and conduction bands overlap, by at least 0.05 eV."]}, "run_times": {"relaxation_and_ground_state": ["The learned potential PET-OMat, first guess at the structure, which DFT may not use (8 atoms): 7 s on 4 vCPUs (AMD EPYC).", "r²SCAN single point, 23 runs (8 atoms): from 10 s (128 k-points, spin-polarised) to 37 s (1,156 k-points, spin-polarised) on 4 vCPUs (AMD EPYC), summing to 7.5 min.", "r²SCAN single point, 10 runs (spin-polarised): from 12 s (8 atoms, 1,156 k-points) to 36 s (32 atoms, 192 k-points, light settings) on 16 vCPUs (AMD EPYC), summing to 3.1 min.", "r²SCAN relaxation, 5 runs (spin-polarised): from 9 s (8 atoms, 507 k-points, 7 steps) to 50 s (16 atoms, 216 k-points, 7 steps) on 16 vCPUs (AMD EPYC), summing to 1.7 min.", "r²SCAN single point with band energies, 4 runs (8 atoms, 1,156 k-points, spin-polarised): from 14 s (bands at 21 k-points) to 39 s (bands at 980 k-points) on 16 vCPUs, summing to 94 s.", "Together these used 2.2 vCPU-hours."]}}